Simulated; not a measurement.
{"formula": "LaV(PO4)2", "space_group": "C2", "property": "shifts of the vibrations at Γ with pressure", "method": {"name": "harmonic modes at Γ, from force constants by displacements in r²SCAN+U, in cells with 2% less and more volume, with the shape and atoms relaxed, in the same magnetic order", "program": "The DFT code, with our own scripts for the modes and their slopes", "known_error": "We haven't tested a magnet's slopes against measurement, but in 14 insulators without moments, half of 62 measured slopes, all under 10 cm⁻¹ per GPa, were met within 0.4."}, "notes": ["A Grüneisen parameter is −d ln ν/d ln V, and a slope is that times the frequency over the bulk modulus, both at zero pressure and 0 K.", "In our tests, two codes' Grüneisen parameters differed by up to 0.15 for lines above 170 cm⁻¹, and mostly by up to 0.4 for those from 90 to 150, and none under 90 was compared. For a line near 90 cm⁻¹ that pressure softens fast, they were −5.9 and −4.4.", "Polar modes are taken at their transverse frequencies.", "The magnetic order lowers the symmetry, and so splits some lines. Their means are given.", "The cell's angles change too, so the axes' changes needn't add up to the volume's.", "The remaining notes are on the crystal's structure and ground state.", "In our tests on oxides, the gap in r²SCAN with a U missed measured ones by 0.5 eV on average, and was about as often too wide as too narrow.", "r²SCAN+U can choose the wrong magnetic order, or give one to a crystal that really has none."], "values": {"highest_mode_slope_cm-1_per_GPa": 3.3, "highest_mode_gruneisen_parameter": 0.24, "least_gruneisen_parameter_of_modes_from_50_cm-1": 0.12, "modes": [{"frequency_cm-1": 85, "symmetry": "A", "allowed_in": "Raman and infrared", "gruneisen_parameter": 1.7, "slope_cm-1_per_GPa": 1.7, "kinetic_energy_and_motion": "O 46%, La 45%"}, {"frequency_cm-1": 93, "symmetry": "B", "allowed_in": "Raman and infrared", "gruneisen_parameter": 1.9, "slope_cm-1_per_GPa": 2.1, "kinetic_energy_and_motion": "La 62%, O 18%"}, {"frequency_cm-1": 143, "symmetry": "A", "allowed_in": "Raman and infrared", "gruneisen_parameter": 0.3, "slope_cm-1_per_GPa": 0.4, "kinetic_energy_and_motion": "O 64%, V 21%; turns PO₄ groups"}, {"frequency_cm-1": 157, "symmetry": "B", "allowed_in": "Raman and infrared", "gruneisen_parameter": 0.5, "slope_cm-1_per_GPa": 1.0, "kinetic_energy_and_motion": "O 97%; turns PO₄ groups"}, {"frequency_cm-1": 174, "symmetry": "A", "allowed_in": "Raman and infrared", "gruneisen_parameter": 2.07, "slope_cm-1_per_GPa": 4.2, "kinetic_energy_and_motion": "O 74%, P 20%"}, {"frequency_cm-1": 179, "symmetry": "B", "allowed_in": "Raman and infrared", "gruneisen_parameter": 1.86, "slope_cm-1_per_GPa": 3.9, "kinetic_energy_and_motion": "O 53%, La 36%"}, {"frequency_cm-1": 208, "symmetry": "B", "allowed_in": "Raman and infrared", "gruneisen_parameter": 1.49, "slope_cm-1_per_GPa": 3.6, "kinetic_energy_and_motion": "O 79%, P 20%; shifts PO₄ groups"}, {"frequency_cm-1": 216, "symmetry": "A", "allowed_in": "Raman and infrared", "gruneisen_parameter": 1.34, "slope_cm-1_per_GPa": 3.4, "kinetic_energy_and_motion": "O 71%, P 29%; shifts PO₄ groups"}, {"frequency_cm-1": 231, "symmetry": "A", "allowed_in": "Raman and infrared", "gruneisen_parameter": 1.03, "slope_cm-1_per_GPa": 2.8, "kinetic_energy_and_motion": "O 94%; turns PO₄ groups"}, {"frequency_cm-1": 237, "symmetry": "B", "allowed_in": "Raman and infrared", "gruneisen_parameter": 2.11, "slope_cm-1_per_GPa": 5.8, "kinetic_energy_and_motion": "O 68%, La 20%; turns PO₄ groups"}, {"frequency_cm-1": 263, "symmetry": "B", "allowed_in": "Raman and infrared", "gruneisen_parameter": 2.21, "slope_cm-1_per_GPa": 6.8, "kinetic_energy_and_motion": "O 82%; turns PO₄ groups"}, {"frequency_cm-1": 305, "symmetry": "A", "allowed_in": "Raman and infrared", "gruneisen_parameter": 1.18, "slope_cm-1_per_GPa": 4.2, "kinetic_energy_and_motion": "V 53%, O 44%"}, {"frequency_cm-1": 319, "symmetry": "B", "allowed_in": "Raman and infrared", "gruneisen_parameter": 0.57, "slope_cm-1_per_GPa": 2.1, "kinetic_energy_and_motion": "V 66%, O 26%"}, {"frequency_cm-1": 367, "symmetry": "A", "allowed_in": "Raman and infrared", "gruneisen_parameter": 1.21, "slope_cm-1_per_GPa": 5.2, "kinetic_energy_and_motion": "O 84%, P 15%"}, {"frequency_cm-1": 412, "symmetry": "B", "allowed_in": "Raman and infrared", "gruneisen_parameter": 0.62, "slope_cm-1_per_GPa": 3.0, "kinetic_energy_and_motion": "O 64%, V 33%; bends PO₄ groups"}, {"frequency_cm-1": 438, "symmetry": "A", "allowed_in": "Raman and infrared", "gruneisen_parameter": 0.7, "slope_cm-1_per_GPa": 3.6, "kinetic_energy_and_motion": "O 98%; bends PO₄ groups"}, {"frequency_cm-1": 445, "symmetry": "B", "allowed_in": "Raman and infrared", "gruneisen_parameter": 0.98, "slope_cm-1_per_GPa": 5.1, "kinetic_energy_and_motion": "O 67%, V 33%; stretches V–O"}, {"frequency_cm-1": 460, "symmetry": "A", "allowed_in": "Raman and infrared", "gruneisen_parameter": 0.79, "slope_cm-1_per_GPa": 4.2, "kinetic_energy_and_motion": "O 98%; bends PO₄ groups"}, {"frequency_cm-1": 470, "symmetry": "B", "allowed_in": "Raman and infrared", "gruneisen_parameter": 0.73, "slope_cm-1_per_GPa": 4.0, "kinetic_energy_and_motion": "O 97%; bends PO₄ groups"}, {"frequency_cm-1": 530, "symmetry": "B", "allowed_in": "Raman and infrared", "gruneisen_parameter": 0.12, "slope_cm-1_per_GPa": 0.8, "kinetic_energy_and_motion": "O 70%, P 29%; bends PO₄ groups"}, {"frequency_cm-1": 539, "symmetry": "A", "allowed_in": "Raman and infrared", "gruneisen_parameter": 0.13, "slope_cm-1_per_GPa": 0.8, "kinetic_energy_and_motion": "O 70%, P 30%; bends PO₄ groups"}, {"frequency_cm-1": 560, "symmetry": "B", "allowed_in": "Raman and infrared", "gruneisen_parameter": 0.25, "slope_cm-1_per_GPa": 1.6, "kinetic_energy_and_motion": "O 70%, P 30%; bends PO₄ groups"}, {"frequency_cm-1": 562, "symmetry": "A", "allowed_in": "Raman and infrared", "gruneisen_parameter": 0.3, "slope_cm-1_per_GPa": 1.9, "kinetic_energy_and_motion": "O 62%, P 33%; bends PO₄ groups"}, {"frequency_cm-1": 645, "symmetry": "B", "allowed_in": "Raman and infrared", "gruneisen_parameter": 0.4, "slope_cm-1_per_GPa": 3.0, "kinetic_energy_and_motion": "O 66%, P 25%; bends PO₄ groups"}, {"frequency_cm-1": 665, "symmetry": "A", "allowed_in": "Raman and infrared", "gruneisen_parameter": 0.48, "slope_cm-1_per_GPa": 3.7, "kinetic_energy_and_motion": "O 84%, P 16%; bends PO₄ groups"}, {"frequency_cm-1": 937, "symmetry": "B", "allowed_in": "Raman and infrared", "gruneisen_parameter": 0.54, "slope_cm-1_per_GPa": 5.9, "kinetic_energy_and_motion": "O 59%, P 41%; stretches P–O antisymmetrically"}, {"frequency_cm-1": 967, "symmetry": "B", "allowed_in": "Raman and infrared", "gruneisen_parameter": 0.43, "slope_cm-1_per_GPa": 4.8, "kinetic_energy_and_motion": "O 87%; stretches P–O"}, {"frequency_cm-1": 971, "symmetry": "A", "allowed_in": "Raman and infrared", "gruneisen_parameter": 0.48, "slope_cm-1_per_GPa": 5.4, "kinetic_energy_and_motion": "O 63%, P 37%; stretches P–O antisymmetrically"}, {"frequency_cm-1": 977, "symmetry": "A", "allowed_in": "Raman and infrared", "gruneisen_parameter": 0.43, "slope_cm-1_per_GPa": 4.9, "kinetic_energy_and_motion": "O 87%; stretches P–O"}, {"frequency_cm-1": 985, "symmetry": "B", "allowed_in": "Raman and infrared", "gruneisen_parameter": 0.19, "slope_cm-1_per_GPa": 2.1, "kinetic_energy_and_motion": "O 62%, P 37%; stretches P–O antisymmetrically"}, {"frequency_cm-1": 1009, "symmetry": "A", "allowed_in": "Raman and infrared", "gruneisen_parameter": 0.16, "slope_cm-1_per_GPa": 1.9, "kinetic_energy_and_motion": "O 65%, P 35%; stretches P–O antisymmetrically"}, {"frequency_cm-1": 1075, "symmetry": "B", "allowed_in": "Raman and infrared", "gruneisen_parameter": 0.24, "slope_cm-1_per_GPa": 3.0, "kinetic_energy_and_motion": "O 67%, P 33%; stretches P–O antisymmetrically"}, {"frequency_cm-1": 1151, "symmetry": "A", "allowed_in": "Raman and infrared", "gruneisen_parameter": 0.24, "slope_cm-1_per_GPa": 3.3, "kinetic_energy_and_motion": "O 62%, P 38%; stretches P–O antisymmetrically"}], "bulk_modulus_GPa": 86, "percent_change_of_axes_for_1_percent_of_volume": {"a": 0.61, "b": 0.12, "c": 0.26}}, "structure": {"cell": {"a": 7.942, "b": 5.236, "c": 7.281, "beta": 93.92}, "sites": [["La", "2a", 0, 0, 0], ["V", "2b", 0, 0.9639, 0.5], ["P", "4c", 0.1313, 0.4598, 0.2787], ["O", "4c", 0.0088, 0.2313, 0.2969], ["O", "4c", 0.0345, 0.7161, 0.2805], ["O", "4c", 0.1997, 0.4249, 0.087], ["O", "4c", 0.2385, 0.9528, 0.5599]], "relaxed_in": "r²SCAN+U (U = 1 eV on V)", "starting_structure": "a calculated one from the Alexandria database"}, "ground_state": {"method": "r²SCAN+U", "program": "dft", "energy_above_hull_meV_per_atom": 22, "magnetic_order": "antiferromagnetic"}, "notes_on_the_results": {"notes": ["A separate calculation of its harmonic spectrum, by frozen waves, found no imaginary mode at its own wavevectors."]}, "run_times": {"this_property": ["r²SCAN+U relaxation in a fixed cell, 9 runs (24 atoms, 160 k-points, spin-polarised): from 2.4 min (2 steps) to 6.1 min (6 steps) on 16 vCPUs (AMD EPYC), summing to 41 min.", "r²SCAN+U finite-difference Γ-point phonons with their ground state, 3 runs (24 atoms, 54 k-points, spin-polarised): 2.1 to 2.7 h each on 16 vCPUs (Intel Xeon), summing to 7.2 h.", "Together these used 127 vCPU-hours."]}}